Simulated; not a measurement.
{"formula": "Zr2GeSb", "space_group": "R-3m", "property": "plasma frequency and Fermi velocity", "method": {"name": "r²SCAN", "program": "The DFT code and BoltzTraP2 26.3.1", "known_error": "In our tests on 28 metals, its plasma frequencies missed the measured ones by 13% in the median and were mostly too high, most of all in the magnets Fe and FeSn, at 1.7 and 2.6 times the measured."}, "notes": ["BoltzTraP2 interpolated the bands from 266 irreducible k-points. The sums over the Fermi surface are at 300 K, without spin–orbit coupling. The plasma frequency is Drude's, unscreened. All electrons are taken to have one mean free path λ, which isn't calculated. Correlations that make electrons heavier are left out."], "structure": {"cell": {"a": 3.958, "c": 20.057}, "sites": [["Zr", "6c", 0, 0, 0.2595], ["Ge", "3a", 0, 0, 0], ["Sb", "3b", 0, 0, 0.5]], "relaxed_in": "r²SCAN", "starting_structure": "a calculated one from the Alexandria database"}, "values": {"plasma_frequency_eV": 4.14, "rms_fermi_velocity_1e5_m_per_s": 5.51, "resistivity_times_mean_free_path_1e-16_ohm_m2": 16.3, "lowest_plasma_frequency_eV": 2.65, "highest_plasma_frequency_eV": 4.71, "resistivity_times_mean_free_path_along_best_axis_1e-16_ohm_m2": 12.8, "resistivity_times_mean_free_path_along_worst_axis_1e-16_ohm_m2": 36.4}, "ground_state": {"method": "r²SCAN", "program": "dft", "energy_above_hull_meV_per_atom": 35, "magnetic_order": "none"}, "notes_on_the_results": {"notes": ["The plasma frequency is 4.71 eV in the ab plane and 2.65 along c, with a root mean square of 4.14. On their own k-mesh, these sums have 0.49 states per eV and atom at the Fermi level.", "The resistivity times λ is 12.8 × 10⁻¹⁶ Ω m² in the ab plane and 36.4 along c, with a harmonic mean of 16.3."]}, "run_times": {"this_property": ["r²SCAN single point with band energies, 3 runs (4 atoms, 500 k-points): from 8 s (bands at 98 k-points) to 10 s (bands at 320 k-points) on 4 vCPUs (AMD EPYC), summing to 27 s.", "BoltzTraP2, band interpolation and Boltzmann transport, 2 runs (4 atoms, 6 bands): 6 s (266 irreducible k-points) and 7 s (98 irreducible k-points) on 4 vCPUs (Intel Xeon).", "Together these used 2.7 vCPU-minutes."]}}